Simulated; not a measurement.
{"material": "amorphous La₀.₅Ta₀.₅O₁.₇₁N₀.₁₉ on InAs", "family": "amorphous insulators on silicon, germanium and other cubic channels", "design": {"channel": "InAs", "host": "La", "guest": "Ta", "share": 0.5, "nitrogen": 0.1}, "what": "one cell of amorphous La₀.₅Ta₀.₅O₁.₇₁N₀.₁₉", "formula": "La16Ta16N6O55", "method": "Quenched from the melt with the learned potential PET-MAD, which also gave the vibrations, and relaxed with its cell in r²SCAN (our DFT code). The gap with vibrations is from one snapshot, so its difference from the gap at rest is noisy. A gap is at Γ. It passes over one filled level for every 20 anions, and up to as many empty ones that are spread over fewer than ten atoms. The optical permittivity is from r²SCAN in VASP.", "check_against_measurements": {"summary": "This method failed its check, against internal photoemission from one group on 12 channels and photoemission from seven groups on silicon. Between channels, a change in the insulator's conduction edge over the channel's valence edge was 0.68 eV off (root mean square), where 0.5 was allowed and predicting no change gives 0.70. A change of insulator was 0.69 eV off for electrons, against 0.64, and 0.87 for holes, against 0.92. Without silica, both were about twice as far off as predicting no change. Against internal photoemission, the conduction edges of insulators other than silica lay 0.5 eV too low on silicon, on average, and 0.5 eV too high on germanium. Barriers for holes were 0.7 eV too high on average, and Al₂O₃'s and HfO₂'s on silicon 0.9 to 2.3 eV too high. Nine of the alloy channels weren't compared, SiGe among them. The channel's gap, which the barrier for electrons subtracts, is unchecked, as are the density, the permittivity and the bonds.", "properties": {}}, "caveats": ["By our own rule, a cell is partly crystallised if its cations' strongest Bragg peak is over half a perfect crystal's. Glassy ones have 0.15 to 0.4 of it, and some lie between.", "The hybrid's gaps of these glasses can miss those of real films by about 2 eV either way. Silica's is 9.9 eV against a measured 8.9 (Afanas'ev and Stesmans, 2000)."], "quench_ps": 13.8, "partly_crystallised": false, "density_g_cm3": 7.159, "optical_permittivity_zz": 4.419, "gap_ev": {"r2scan": 3.741, "hse06": 4.657, "dielectric_dependent_pbe0": 5.216, "dielectric_dependent_pbe0_with_vibrations": 4.996}, "cations": {"La": {"anions_around": 7.438, "median_bond_angstrom": 2.515}, "Ta": {"anions_around": 5.625, "median_bond_angstrom": 1.978}}, "largest_force_left_ev_angstrom": 0.03, "structure_from_learned_potential": {"lattice_angstrom": [[11.183, 0.0, 0.0], [0.0, 11.183, 0.0], [0.0, 0.0, 11.183]], "sites_fractional": [["O", 0.4454, 0.1629, 0.9841], ["O", 0.578, 0.0347, 0.4236], ["O", 0.9245, 0.9369, 0.8856], ["La", 0.1077, 0.8668, 0.9886], ["O", 0.6517, 0.1477, 0.1842], ["La", 0.7769, 0.1183, 0.3612], ["Ta", 0.6684, 0.5786, 0.0289], ["Ta", 0.4363, 0.8184, 0.1017], ["N", 0.9276, 0.0972, 0.7156], ["O", 0.8824, 0.5328, 0.6787], ["O", 0.5267, 0.6739, 0.0994], ["N", 0.1534, 0.6505, 0.805], ["O", 0.6089, 0.3347, 0.0381], ["La", 0.8183, 0.3128, 0.6516], ["Ta", 0.5247, 0.3768, 0.5329], ["O", 0.6272, 0.4294, 0.6785], ["N", 0.292, 0.7859, 0.6078], ["O", 0.816, 0.1331, 0.9833], ["O", 0.7449, 0.9167, 0.2937], ["Ta", 0.7168, 0.8172, 0.4268], ["La", 0.8234, 0.3221, 0.0782], ["O", 0.6793, 0.2006, 0.7579], ["O", 0.9442, 0.9486, 0.1328], ["O", 0.3496, 0.6666, 0.4098], ["O", 0.8881, 0.765, 0.4138], ["O", 0.4535, 0.2469, 0.629], ["O", 0.2284, 0.2644, 0.4531], ["Ta", 0.3096, 0.3033, 0.3083], ["O", 0.2412, 0.1329, 0.6723], ["O", 0.3238, 0.8097, 0.9783], ["La", 0.1847, 0.8127, 0.3839], ["O", 0.1734, 0.9443, 0.194], ["O", 0.979, 0.4646, 0.1691], ["N", 0.4072, 0.8662, 0.2657], ["O", 0.7107, 0.5057, 0.1712], ["Ta", 0.2694, 0.315, 0.654], ["Ta", 0.4322, 0.0075, 0.3537], ["O", 0.9477, 0.7828, 0.6903], ["O", 0.3119, 0.3456, 0.8172], ["O", 0.1779, 0.4674, 0.0018], ["Ta", 0.1302, 0.7586, 0.6805], ["O", 0.5442, 0.9265, 0.051], ["N", 0.4577, 0.3642, 0.3685], ["O", 0.0804, 0.6631, 0.5398], ["Ta", 0.1492, 0.5657, 0.1491], ["La", 0.2254, 0.2578, 0.0002], ["Ta", 0.2843, 0.9641, 0.6638], ["O", 0.9186, 0.2092, 0.2208], ["O", 0.7123, 0.9155, 0.779], ["Ta", 0.4362, 0.6965, 0.5563], ["La", 0.0205, 0.3607, 0.3451], ["Ta", 0.0549, 0.0645, 0.1967], ["O", 0.5394, 0.5556, 0.5009], ["La", 0.4829, 0.5684, 0.2909], ["La", 0.066, 0.1206, 0.5435], ["La", 0.0057, 0.5182, 0.8758], ["O", 0.3814, 0.3382, 0.1383], ["O", 0.6602, 0.2755, 0.5004], ["Ta", 0.5136, 0.2229, 0.1193], ["O", 0.8953, 0.5213, 0.4213], ["La", 0.8781, 0.657, 0.2279], ["Ta", 0.8622, 0.933, 0.7136], ["O", 0.3251, 0.999, 0.4795], ["Ta", 0.9101, 0.6349, 0.5409], ["La", 0.3395, 0.6051, 0.8932], ["La", 0.7528, 0.9437, 0.0496], ["La", 0.5342, 0.3174, 0.8356], ["O", 0.7519, 0.7041, 0.5725], ["O", 0.1772, 0.905, 0.7849], ["O", 0.5486, 0.5367, 0.9093], ["O", 0.7861, 0.5041, 0.9276], ["La", 0.5952, 0.0552, 0.6442], ["O", 0.1676, 0.212, 0.213], ["O", 0.9698, 0.3004, 0.9001], ["Ta", 0.9557, 0.1245, 0.891], ["O", 0.2984, 0.6394, 0.1376], ["N", 0.0903, 0.0936, 0.994], ["O", 0.6681, 0.6931, 0.3299], ["O", 0.1068, 0.342, 0.6526], ["La", 0.6732, 0.6189, 0.7388], ["O", 0.0139, 0.0386, 0.3572], ["O", 0.7837, 0.9584, 0.5511], ["O", 0.1151, 0.9218, 0.5653], ["O", 0.4685, 0.6561, 0.72], ["O", 0.9068, 0.2444, 0.4786], ["O", 0.5494, 0.8145, 0.5161], ["O", 0.043, 0.6623, 0.0462], ["O", 0.7572, 0.7197, 0.038], ["O", 0.215, 0.4438, 0.2725], ["O", 0.4316, 0.9727, 0.7312], ["O", 0.3545, 0.4461, 0.5932], ["O", 0.0856, 0.6617, 0.2785], ["O", 0.4015, 0.144, 0.2559]]}, "structure_after_r2scan": {"lattice_angstrom": [[11.268, -0.554, -0.043], [-0.554, 10.883, -0.563], [-0.043, -0.563, 11.561]], "sites_fractional": [["O", 0.4958, 0.184, 0.9901], ["O", 0.5933, 0.0297, 0.4141], ["O", 0.9159, 0.929, 0.8746], ["La", 0.1274, 0.8637, 0.9586], ["O", 0.6643, 0.1923, 0.1853], ["La", 0.7805, 0.0915, 0.3288], ["Ta", 0.6722, 0.5631, 0.0246], ["Ta", 0.43, 0.7989, 0.1197], ["N", 0.9395, 0.0853, 0.7163], ["O", 0.8854, 0.5452, 0.6967], ["O", 0.5207, 0.6588, 0.1], ["N", 0.1554, 0.6742, 0.8039], ["O", 0.6019, 0.408, 0.1151], ["La", 0.8164, 0.3104, 0.6279], ["Ta", 0.5463, 0.3753, 0.5257], ["O", 0.6448, 0.4091, 0.6811], ["N", 0.3167, 0.8038, 0.6173], ["O", 0.8091, 0.1435, 0.9582], ["O", 0.7408, 0.8637, 0.319], ["Ta", 0.7106, 0.7637, 0.4408], ["La", 0.8252, 0.33, 0.088], ["O", 0.6746, 0.177, 0.7174], ["O", 0.8686, 0.969, 0.1303], ["O", 0.3601, 0.6382, 0.4317], ["O", 0.8791, 0.7189, 0.4187], ["O", 0.4286, 0.2919, 0.6129], ["O", 0.2083, 0.2809, 0.4673], ["Ta", 0.2979, 0.2951, 0.3242], ["O", 0.2175, 0.1565, 0.6543], ["O", 0.3224, 0.7937, 0.9954], ["La", 0.2246, 0.7718, 0.3914], ["O", 0.0996, 0.9095, 0.1585], ["O", 0.038, 0.4259, 0.1457], ["N", 0.3959, 0.8661, 0.2785], ["O", 0.7856, 0.587, 0.1463], ["Ta", 0.2528, 0.3488, 0.6563], ["Ta", 0.4436, 0.0233, 0.3533], ["O", 0.9776, 0.7964, 0.6708], ["O", 0.3053, 0.3546, 0.813], ["O", 0.195, 0.4993, 0.989], ["Ta", 0.1528, 0.7626, 0.6752], ["O", 0.5439, 0.9212, 0.0871], ["N", 0.4535, 0.364, 0.3796], ["O", 0.09, 0.6464, 0.5393], ["Ta", 0.1298, 0.5832, 0.1353], ["La", 0.1953, 0.2925, 0.0275], ["Ta", 0.2837, 0.0034, 0.652], ["O", 0.9253, 0.2134, 0.2158], ["O", 0.7069, 0.8996, 0.7678], ["Ta", 0.4275, 0.6729, 0.5867], ["La", 0.0259, 0.3728, 0.3548], ["Ta", 0.0281, 0.0619, 0.1755], ["O", 0.5507, 0.5519, 0.5553], ["La", 0.4545, 0.5473, 0.2705], ["La", 0.0454, 0.0928, 0.5212], ["La", 0.0127, 0.5072, 0.8522], ["O", 0.3686, 0.3343, 0.1539], ["O", 0.6704, 0.2821, 0.4764], ["Ta", 0.5194, 0.25, 0.138], ["O", 0.8884, 0.4754, 0.4676], ["La", 0.9059, 0.7729, 0.22], ["Ta", 0.8617, 0.9164, 0.701], ["O", 0.36, 0.0229, 0.4905], ["Ta", 0.9164, 0.6278, 0.5529], ["La", 0.3541, 0.5898, 0.8691], ["La", 0.72, 0.935, 0.981], ["La", 0.5283, 0.2841, 0.808], ["O", 0.7694, 0.7092, 0.5977], ["O", 0.1828, 0.932, 0.7692], ["O", 0.5432, 0.5031, 0.8984], ["O", 0.7744, 0.458, 0.9353], ["La", 0.592, 0.9984, 0.6284], ["O", 0.1631, 0.1877, 0.2308], ["O", 0.0044, 0.2969, 0.9101], ["Ta", 0.9557, 0.1201, 0.8875], ["O", 0.2889, 0.6536, 0.1812], ["N", 0.0767, 0.0917, 0.0056], ["O", 0.6393, 0.6307, 0.3524], ["O", 0.0954, 0.3776, 0.6795], ["La", 0.6721, 0.6158, 0.7501], ["O", 0.9842, 0.0127, 0.3319], ["O", 0.7944, 0.9457, 0.5516], ["O", 0.147, 0.9194, 0.5392], ["O", 0.4857, 0.6962, 0.7487], ["O", 0.9144, 0.2242, 0.4645], ["O", 0.56, 0.79, 0.5306], ["O", 0.0365, 0.6683, 0.041], ["O", 0.7176, 0.71, 0.9547], ["O", 0.2302, 0.4381, 0.2971], ["O", 0.4242, 0.0596, 0.7339], ["O", 0.322, 0.5174, 0.6413], ["O", 0.0682, 0.6553, 0.2778], ["O", 0.4103, 0.1448, 0.2517]]}, "run_times": ["r²SCAN and HSE06 on the channel's crystal in our DFT code (8 atoms): 52 s on 16 vCPUs (AMD EPYC).", "melt, quench and vibrations of the glass with PET-MAD, 6 runs (93 atoms): 976 to 1,586 s each on 4 vCPUs (Intel Xeon).", "r²SCAN relaxation of the glass in our DFT code, 6 runs (93 atoms): 315 to 918 s each on 16 vCPUs (Intel Xeon).", "levels of the glass in our DFT code, once with HSE06 and twice with dielectric-dependent PBE0, 6 runs (93 atoms): 209 to 682 s each on 16 vCPUs (AMD EPYC, Intel Xeon).", "melt and quench of the insulator on the channel with PET-MAD, 10 runs (239 atoms): 629 to 1,453 s each on 16 vCPUs (AMD EPYC, Intel Xeon).", "r²SCAN relaxation of the stack in our DFT code, 10 runs (239 atoms): 342 to 2,094 s each on 16 vCPUs (AMD EPYC, Intel Xeon)."]}